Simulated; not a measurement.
{"formula": "TaNbMn2", "space_group": "P4/mmm", "property": "Bader charges", "method": {"name": "r²SCAN, with Bader's analysis of the density", "program": "our DFT code", "known_error": "In our tests on over 100 crystals, our DFT code's and VASP's mean charges of an element differed by 0.01 e in the median, and by about 0.3 e at most, in perchlorates, where our DFT code's match a calculation with all the electrons."}, "notes": ["A Bader charge is not an oxidation state: in a salt it's usually smaller, and in an alloy it also counts how the atoms share the space.", "Our own script averages the atoms' charges, and gives any maximum of the density on a bond between two like atoms of a non-metal or metalloid to those atoms.", "Electrons between the atoms, as in an electride, count as an atom's unless the density has a maximum there.", "The values leave out spin–orbit coupling."], "structure": {"cell": {"a": 3.047, "c": 6.098}, "sites": [["Ta", "1a", 0, 0, 0], ["Nb", "1b", 0, 0, 0.5], ["Mn", "2h", 0.5, 0.5, 0.2495]], "relaxed_in": "r²SCAN", "starting_structure": "a calculated one from the Alexandria database"}, "values": {"mean_charges_e": {"Ta": 0.71, "Nb": 0.76, "Mn": -0.74}, "mean_basin_volumes_Å3": {"Ta": 14.6, "Nb": 14.1, "Mn": 14.0}}, "ground_state": {"method": "r²SCAN", "program": "our DFT code", "energy_above_hull_meV_per_atom": 32, "magnetic_order": "none"}, "run_times": {"this_property": ["Our DFT code, r²SCAN single point with Bader charges (4 atoms, 3,584 k-points): 24 s on 4 vCPUs (AMD EPYC)."]}}